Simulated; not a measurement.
{"formula": "TiNiPt6", "space_group": "P4/mmm", "property": "relaxed structure and formation energy", "method": {"name": "r²SCAN", "program": "our DFT code", "known_error": "On magnetic metals in our tests, it missed measured formation enthalpies by 0.08 eV per atom and volumes by 2% on average. Its competing phases and elements may have used one too. Put on one zero, their energies agreed within 0.13 meV per atom in nine of ten, but about one magnetic run in fifty ended in another state."}, "notes": ["A learned potential took the relaxation's first steps, and DFT finished it. No distortion of lower symmetry was looked for, except any that an order of spins or orbitals brings, so the crystal may be unstable against one.", "The values with spin–orbit coupling rest on a further run, with no atom moved and the spins started along c. All the others leave it out. In our tests on six compounds, our DFT code and VASP differed by 0.01 eV per atom on average in the coupling's effect on the formation energy.", "The hull is built from a list of measured and predicted phases of these elements, in the same method. Most of those were relaxed by a learned potential and then loosely by DFT, which in a few left the potential's cell as it was.", "In our tests the cohesive energies of 22 transition metals missed by 0.4 eV per atom on average, and a compound carries its elements' errors in proportion.", "The states at the Fermi level are averaged over about 0.1 eV.", "A label such as Pt1 counts that element's sites, in the structure's order.", "The formation energy is relative to ω-Ti (lower in r²SCAN than its usual form), ferromagnetic fcc Ni and fcc Pt.", "Our list of phases has no other structure of this formula, so none was compared.", "A non-collinear magnetic order, of which none was calculated, may be lower.", "r²SCAN can give a metal moments that are too large, or that the real one lacks, and can choose the wrong order."], "structure": {"cell": {"a": 5.499, "c": 3.886}, "sites": [["Ti", "1a", 0, 0, 0], ["Ni", "1c", 0.5, 0.5, 0], ["Pt", "2f", 0, 0.5, 0], ["Pt", "4k", 0.249, 0.249, 0.5]], "relaxed_in": "r²SCAN", "before_relaxation": {"source": "a calculated one from the Alexandria database", "space_group": "P4/mmm", "cell": {"a": 5.551, "c": 3.89}, "sites": [["Ti", "1a", 0, 0, 0], ["Ni", "1c", 0.5, 0.5, 0], ["Pt", "2f", 0, 0.5, 0], ["Pt", "4k", 0.25, 0.25, 0.5]]}}, "values": {"formation_energy_eV_per_atom": -0.533, "energy_above_hull_meV_per_atom": 0, "cohesive_energy_eV_per_atom": 5.96, "band_gap_eV": 0.0, "states_at_fermi_level_per_eV_per_atom": 0.95, "unenhanced_sommerfeld_coefficient_mJ_per_K2_per_mol_of_atoms": 2.24, "density_g_per_cm3": 18.05, "volume_Å3_per_atom": 14.69, "magnetic_order": "antiferromagnetic", "kind_of_order_is_decided_in_this_method": true, "net_moment_μB_per_formula_unit": 0.0, "formation_energy_with_spin_orbit_eV_per_atom": -0.514, "band_gap_with_spin_orbit_eV": 0.0, "states_at_fermi_level_with_spin_orbit_per_eV_per_atom": 0.97, "dimensions_of_bonding": 3, "is_polar": false, "nearest_neighbours_Å": {"Pt–Pt": 2.74, "Ti–Pt": 2.74, "Ni–Pt": 2.75}, "neighbours": {"Ti": "12 Pt (8 at 2.74 and 4 at 2.75 Å) [cuboctahedron]", "Ni": "12 Pt at 2.75 Å [cuboctahedron]", "Pt1": "8 Pt at 2.75 Å, 2 Ti at 2.75 Å and 2 Ni at 2.75 Å [cuboctahedron]", "Pt2": "8 Pt (2 at 2.74, 4 at 2.75 and 2 at 2.76 Å), 2 Ti at 2.74 Å and 2 Ni at 2.75 Å [cuboctahedron]"}, "shortest_distances_of_other_pairs_Å": {"Ti–Ti": 3.89, "Ni–Ni": 3.89, "Ti–Ni": 3.89}, "lowest_mixture_of_other_formulas": [{"formula": "TiPt5", "space_group": "Cmmm", "share_of_atoms": 0.75, "formation_energy_eV_per_atom": -0.663, "structure_is_from": "Alexandria"}, {"formula": "NiPt", "space_group": "P4/mmm", "share_of_atoms": 0.25, "formation_energy_eV_per_atom": -0.132, "structure_is_from": "the Materials Project"}], "energy_above_that_mixture_meV_per_atom": -3}, "notes_on_the_results": {"notes": ["The relaxed crystal is itself among the listed phases, one from Alexandria."]}, "run_times": {"relaxation_and_ground_state": ["The learned potential PET-OMat, first guess at the structure, which DFT may not use (8 atoms): 12 s on 4 vCPUs (AMD EPYC).", "Our DFT code, r²SCAN single point, 9 runs: from 10 s (8 atoms, 350 k-points, light settings) to 45 s (8 atoms, 784 k-points, spin-polarised) on 4 vCPUs (AMD EPYC), summing to 3.7 min.", "Our DFT code, r²SCAN single point, 3 runs (16 atoms, spin-polarised): from 18 s (192 k-points, light settings) to 37 s (400 k-points) on 16 vCPUs (AMD EPYC), summing to 78 s.", "Our DFT code, r²SCAN relaxation, 2 runs (spin-polarised, 4 steps): 11 s (8 atoms, 300 k-points) and 20 s (16 atoms, 160 k-points) on 16 vCPUs (AMD EPYC).", "Our DFT code, r²SCAN single point with band energies (16 atoms, 400 k-points, bands at 118 k-points, spin-polarised): 51 s on 16 vCPUs (AMD EPYC).", "Our DFT code, r²SCAN single point with density of states (16 atoms, 108 k-points, 864-point k-mesh for the density of states, spin-polarised): 31 s on 16 vCPUs (AMD EPYC).", "Our DFT code, r²SCAN+SOC single point with density of states (16 atoms, 108 k-points, 864-point k-mesh for the density of states): 7.9 min on 16 vCPUs (AMD EPYC).", "Together these used 3.2 vCPU-hours."]}}